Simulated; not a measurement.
{"formula": "Gd3GaO", "space_group": "Pm-3m", "property": "altermagnetism and spin splitting", "method": {"name": "r²SCAN", "program": "dft", "known_error": "Its classing of a given order agreed with a second analysis for all 137 antiferromagnets in our tests, so it is as sure as the calculated order and structure."}, "notes": ["These values belong to the calculated collinear order, which may well not be the real one, and another order would have others.", "In the calculated order, spins are opposed in half of the Gd–Gd pairs at 3.36 Å and in all at 4.75 Å. The real crystal's pattern can be another.", "The remaining notes are on the crystal's structure and ground state.", "r²SCAN can choose the wrong magnetic order in a metal."], "caution": "The crystal's structure or ground state is in some doubt; see the notes after the results.", "structure": {"cell": {"a": 4.755}, "sites": [["Gd", "3c", 0, 0.5, 0.5], ["Ga", "1a", 0, 0, 0], ["O", "1b", 0.5, 0.5, 0.5]], "relaxed_in": "r²SCAN", "starting_structure": "a calculated one, made by putting other elements into a structure from the Materials Project or the Crystallography Open Database and relaxing it with the learned potential PET-OMat"}, "values": {"is_altermagnet": false, "largest_spin_moment_within_a_sphere_μB": 7.01}, "ground_state": {"method": "r²SCAN", "program": "dft", "energy_above_hull_meV_per_atom": 55, "magnetic_order": "antiferromagnetic"}, "notes_on_the_results": {"notes": ["It isn't an altermagnet, since a translation takes one spin's atoms to the other's, which makes the two spins' bands the same at every k-point. None of the orders that were searched is one.", "The remaining notes are on the crystal's structure and ground state.", "In its magnetic order, a distortion strains the crystal by up to 1.5%, which is averaged out in the structure that is given."]}}